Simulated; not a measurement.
{"formula": "Li2Ba2UN4", "space_group": "C2/m", "property": "refractive index and optical absorption", "method": {"name": "r²SCAN by independent particles, moved to HSE06's gap, without excitons, local fields, phonons or spin–orbit coupling", "program": "dft", "known_error": "In our tests on 54 crystals with direct gaps over 1.2 eV, it missed the refractive index measured below the gap by 3% on average, while Abbe numbers were about a quarter too high, and absorption near the edge was often only half the measured."}, "notes": ["The onsets share the error of HSE06's gap. In our three tests on gaps that end in an empty f level, HSE06 without spin–orbit coupling lay 0 to 1.1 eV above the measured optical gap.", "Coordinates of k are in the reciprocal axes of the conventional cell.", "The remaining notes are on the crystal's structure and ground state.", "In our tests against measurement, r²SCAN bound U₂N₃ too strongly, by 0.12 to 0.15 eV per atom, though it had UN's formation energy right.", "The gap in r²SCAN is typically 20 to 30% too narrow, by our tests."], "caution": "Some of these results are doubtful; see the notes after them.", "values": {"refractive_index_at_long_wavelengths": 2.73, "electronic_permittivity": 7.45, "refractive_index_at_589_nm": 3.16, "refractive_index_at_589_nm_by_polarisation": {"at 16° from c": 2.88, "along b": 3.23, "at 37° from a": 3.33}, "birefringence_at_long_wavelengths": 0.178, "birefringence_at_589_nm": 0.451, "abbe_number": null, "onset_of_direct_absorption_at_1_per_μm_eV": 1.97, "onset_above_band_gap_eV": 0.03, "onset_of_direct_absorption_at_10_per_μm_eV": 2.6, "direct_absorption_at_589_nm_per_μm": 2.3, "efficiency_of_an_ideal_solar_cell_0.5_μm_thick_by_direct_absorption_percent": 22.2}, "structure": {"cell": {"a": 12.449, "b": 3.579, "c": 6.41, "beta": 111.45}, "sites": [["Li", "4i", 0.3218, 0, 0.0126], ["Ba", "4i", 0.1445, 0, 0.5861], ["U", "2a", 0, 0, 0], ["N", "4i", 0.1832, 0, 0.145], ["N", "4i", 0.4855, 0, 0.214]], "relaxed_in": "r²SCAN", "starting_structure": "a calculated one from the Alexandria database"}, "ground_state": {"method": "r²SCAN", "program": "dft", "energy_above_hull_meV_per_atom": 32, "magnetic_order": "none"}, "notes_on_the_results": {"notes": ["Every transition is moved up by 0.61 eV, which makes the least direct gap 1.95 eV, as in HSE06. That is also its band gap, to within 0.02 eV.", "The transition across r²SCAN's least direct gap, at the zone-boundary point k = (1, 0, −0.5), is weak: its Kane energy 2|p|²/m is 0.31 eV, as a mean over polarisations. The first transition at that point whose mean Kane energy is 1 eV or more lies 2.18 eV higher.", "Some polarisation reaches 1 per μm at 1.95 eV, and at 2.28 eV all of them do, a spread of 0.33 eV. The first polarisation lies at 5° from a and the last at 9° from c, 64° apart.", "Up to 9 eV, the mean ε₂, smoothed by 0.1 eV, has peaks of 7.8 at 5.4 eV and 7.3 at 7.0 eV.", "Light of 589 nm lies above the direct gap, so the index there is the real part of a complex one, which we haven't tested and which can change fast with the wavelength. The mean index rises by 0.2313 from 656 to 486 nm, for an Abbe number of 9.3, which doesn't count, since the crystal absorbs at or near those wavelengths.", "Sunlight (AM1.5G) offers 16.0 mA/cm² above the band gap of 1.94 eV, of which a film 500 nm thick on a mirror, with no reflection at its front, absorbs 14.7. With only the radiative loss of a perfect absorber with that gap, a film's efficiency would be 22.2%.", "With an empty 5f shell, the real absorption can begin far under HSE06's gap. UO₃'s begins about 1 eV under it (Wei et al., Chem. Sci. 16, 6744, 2025), and uranyl salts absorb from 2.5 eV (Skrodzki et al., Sci. Rep. 8, 11629, 2018), though our HSE06 gives UO₂F₂ a gap of 5.0 eV. If p, d or f levels of uranium form a band edge, spin–orbit coupling mixes them, which can brighten a weak or forbidden transition, though not one that parity forbids, and can shrink the spread between polarisations. r²SCAN misplaces the f levels of uranium, so the transitions from or to them are unreliable."]}, "run_times": {"this_property": ["HSE06 single point with band energies (9 atoms, 135 k-points, bands at 10 k-points): 2.0 min on 16 vCPUs (Intel Xeon).", "r²SCAN single point with independent-particle optics (9 atoms, 135 k-points, 81 bands, k·p interpolation between the k-points): 34 s on 4 vCPUs (Intel Xeon).", "r²SCAN single point with independent-particle optics (9 atoms, 135 k-points, 1 k-point for the optics, 35 empty bands): 21 s on 4 vCPUs (Intel Xeon).", "Together these used 36 vCPU-minutes."]}}